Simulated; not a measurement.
{"formula": "Mg2MnIr5B2", "space_group": "P4/mbm", "property": "Bader charges", "method": {"name": "r²SCAN, with Bader's analysis of the density", "program": "our DFT code", "known_error": "In our tests on over 100 crystals, our DFT code's and VASP's mean charges of an element differed by 0.01 e in the median, and by about 0.3 e at most, in perchlorates, where our DFT code's match a calculation with all the electrons."}, "notes": ["Sites are numbered by element in the order of the structure's list, and are given only where an element's atoms differ by 0.05 e or more.", "A Bader charge is not an oxidation state: in a salt it's usually smaller, and in an alloy it also counts how the atoms share the space.", "Our own script averages the atoms' charges, and gives any maximum of the density on a bond between two like atoms of a non-metal or metalloid to those atoms.", "Electrons between the atoms, as in an electride, count as an atom's unless the density has a maximum there.", "The values leave out spin–orbit coupling.", "The remaining notes are on the crystal's structure and ground state.", "r²SCAN can give a metal moments that are too large, or that the real one lacks, and can choose the wrong order."], "values": {"mean_charges_e": {"Mg": 1.66, "Mn": 0.87, "Ir": -0.89, "B": 0.14}, "charges_of_unlike_sites_e": {"Ir1": -0.77, "Ir2": -0.93}, "mean_basin_volumes_Å3": {"Mg": 5.1, "Mn": 9.5, "Ir": 19.4, "B": 6.3}}, "structure": {"cell": {"a": 9.415, "c": 2.915}, "sites": [["Mg", "4g", 0.177, 0.677, 0], ["Mn", "2a", 0, 0, 0], ["Ir", "2c", 0, 0.5, 0.5], ["Ir", "8j", 0.0708, 0.2155, 0.5], ["B", "4g", 0.375, 0.875, 0]], "relaxed_in": "r²SCAN", "starting_structure": "a calculated one from the Materials Project"}, "ground_state": {"method": "r²SCAN", "program": "our DFT code", "energy_above_hull_meV_per_atom": 0, "magnetic_order": "antiferromagnetic"}, "run_times": {"this_property": ["Our DFT code, r²SCAN single point with Bader charges (80 atoms, 96 k-points, spin-polarised): 4.5 min on 16 vCPUs (AMD EPYC)."]}}